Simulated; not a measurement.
{"fragment": "Al(CH3CH(CH2)CH3)F2", "formula": "AlC4H9F2", "abbreviations": {"CH3CH(CH2)CH3": "isobutyl, C4H9"}, "face": "Ni₂Al₃(10-11)", "about": "Part of a network of reactions for the thermal atomic layer deposition of Ni2Al3 on itself. The slab was cut from the crystal at rev-vdW-DF2's lattice (a = 4.023, c = 4.895 Å), and is 8.5 Å thick, with its lowest 56% of atoms held and Al outermost. In rev-vdW-DF2 it had the lowest surface energy of 27 endings of 9 low-index faces that aren't polar, each in its smallest cell, at chemical potentials midway between those of the film's equilibria with its two neighbouring solids. In rev-vdW-DF2's tests of this slab with Cl, CO and an adatom, a finer k-mesh than the energies' moved an energy of adsorption by up to 0.01 eV (0.9%), a wider cell (where the site was the same) by 0.01 eV (0.9%), and more held layers by 0.04 eV (2.9%), where the percentages are of those energies' mean size.", "method": "Plane-wave PAW DFT. rev-vdW-DF2 made the structures and vibrations, from starts that learned potentials proposed, and r²SCAN+rVV10, optB88-vdW and RPBE are single points on those structures. optB88-vdW is close kin to rev-vdW-DF2, so their agreement shows little, and RPBE has no dispersion, so it binds large fragments too weakly. A star marks what is adsorbed. Each fragment is alone in its cell on a clean face, where a film that grows is crowded and rough. Energies are electronic, with no zero-point energy unless they say so. The slab is Al60Ni30, with its lowest 50 atoms held, in a cell of 1.21 nm² by 27.5 Å, with a dipole correction. Its k-mesh is 2×2 shifted for structures and 3×3 for energies, which are extrapolated from a Gaussian smearing of 0.2 eV. Each energy had a search for lower electronic states. rev-vdW-DF2's also tested for a magnet, and the other methods have spin only where it found one. Free molecules and solids were relaxed in rev-vdW-DF2 too, in cells and meshes of their own, and each method has one cutoff for them and the slab. Atoms count as bonded within 1.22 times the sum of their covalent radii plus 0.1 Å, and hollows of different stacking aren't told apart. Wavenumbers are with the slab held still, so by the reduced mass the stretch of a bond to one of its atoms is too low, by up to about half where that atom is much the lighter.", "search": "The learned potential PET-MAD relaxed 112 starts, which were made by docking it at random sites. It then tried 96 changes to the lowest. Another learned potential relaxed 144 more starts. DFT relaxed 5 of the proposed structures.", "known_errors": ["Against 9 binding energies of H, O and small molecules on Ru, Rh and Ir, derived from measurements, the mean absolute error was 0.33 eV (29% of the mean size) in rev-vdW-DF2, 0.49 (43%) in r²SCAN+rVV10, 0.33 (29%) in optB88-vdW and 0.29 (25%) in RPBE. In rev-vdW-DF2, all of them were too strong. RPBE's error is mostly that of NH₃ and two alkanes, which it binds too weakly or not at all. In rev-vdW-DF2, 7 differences between them of over 0.2 eV (0.61 on average) were 25% off, and 100% had the right sign. So rev-vdW-DF2 missed our pass mark (0.2 eV and 25%, with differences under 50% off and 85% right in sign). Trends between faces are barely tested. No measured case had a halogen, a precursor or a large ligand, or was on Mo or a compound.", "In all 26 whole reactions that were checked against tabulated enthalpies (of metal halides, carbonyls and RuO₄), all four methods put the way from the gaseous precursor to the film too far uphill, by a mean 1.6 to 1.9 eV a molecule (47% to 57% of the mean size). Their spread doesn't show this error, and how it's shared among the steps is unknown.", "A random 75 early fragments were searched again, about three times as hard and from another seed. In rev-vdW-DF2 that found a state over 0.1 eV lower (3% of a mean formation energy) in 6 of them, by at most 0.8 eV. The larger ones among them had had about 50 to 65 starts on PET-MAD, where later ones have 112."], "first_starts_that_became_something_else_on_PET-MAD": {"AlF2* + CH3CH(CH2)CH3*": 1}, "adsorption_energy_eV": {"reaction": "Al(CH3CH(CH2)CH3)F2(g) → Al(CH3CH(CH2)CH3)F2*", "rev-vdW-DF2": -2.44, "r²SCAN+rVV10": -2.68, "optB88-vdW": -2.59, "RPBE": -1.66, "range": "1.02 eV, 44% of their mean size (0.24 eV without RPBE)", "signs": "agree"}, "formation_energy_eV": {"reaction": "Al(solid) + 4 CH4(g) + 2 HF(g) → Al(CH3CH(CH2)CH3)F2* + 4.5 H2(g)", "rev-vdW-DF2": -2.56, "r²SCAN+rVV10": -2.52, "optB88-vdW": -3.0, "RPBE": -1.06, "range": "1.94 eV, 85% of their mean size (0.48 eV without RPBE)", "signs": "agree"}, "desorption": {"about": "Whole, by detailed balance with an ideal gas, assuming that every collision sticks with no barrier, on 15 sites a nm². It may react sooner. The adsorbate's atoms vibrate harmonically on a rigid slab, with imaginary modes and those under 50 cm⁻¹ raised to that, which understates the entropy of what is loosely bound.", "°C": [200, 300, 400], "rev-vdW-DF2_zero_point_change_on_adsorbing_eV": -0.0, "free_energy_of_adsorption_at_10_Pa_eV": {"rev-vdW-DF2": [-1.03, -0.75, -0.47], "r²SCAN+rVV10": [-1.28, -0.99, -0.71], "optB88-vdW": [-1.18, -0.89, -0.61], "RPBE": [-0.25, 0.03, 0.31]}, "log10_rate_constant_per_s": {"rev-vdW-DF2": [-7.1, -2.8, 0.3], "r²SCAN+rVV10": [-9.7, -4.9, -1.5], "optB88-vdW": [-8.7, -4.0, -0.8], "RPBE": [1.2, 4.1, 6.1], "range": [10.9, 9.0, 7.6], "range_without_RPBE": [2.6, 2.1, 1.8]}}, "in_rev-vdW-DF2": {"bonded": "Al to 2 Al; F to 1 Al (×2)", "bonds_to_the_slab_Å": {"Al1–Al(s)": [2.54, 3.17], "F15–Al(s)": [1.87], "F16–Al(s)": [1.88]}, "own_bonds_Å": {"Al1–C2": 1.97, "C2–C5": 1.54, "C5–C7": 1.53, "C5–C11": 1.53, "Al1–F15": 1.88, "Al1–F16": 1.88}, "bader_charge_e": "not given, as its basins were doubtful", "work_function_eV": {"clean": 3.87, "with_it": 3.95}, "largest_move_of_a_slab_atom_Å": 0.31, "wavenumbers_cm-1": "36 41 64 83 98 129 148 171 200 223 248 278 330 344 361 373 384 417 486 624 659 787 896 941 945 994 1003 1158 1162 1181 1292 1316 1346 1362 1391 1429 1437 1445 1453 2875 2893 2905 2909 2948 2967 2975 2995 2999", "poses_and_their_eV_above_it_on_the_structures_mesh": [["Al to 2 Al; F to 1 Al (×2)", 0.0], ["Al to 3 Al; F to 1 Al (×2)", 0.04], ["Al to 2 Al; F to 1 Al (×2)", 0.14], ["Al to 4 Al; F to 1 Al (×2)", 0.31], ["Al to 4 Al; F to 1 Al (×2)", 0.33]], "structure_Å": "Al1 0.00 0.00 2.35; C2 0.13 0.29 4.29; H3 1.08 -0.15 4.66; H4 -0.68 -0.30 4.76; C5 0.03 1.76 4.74; H6 0.00 1.80 5.84; C7 1.26 2.56 4.28; H8 2.19 2.12 4.67; H9 1.33 2.58 3.18; H10 1.21 3.61 4.63; C11 -1.25 2.42 4.22; H12 -1.25 2.48 3.12; H13 -2.15 1.85 4.52; H14 -1.36 3.45 4.61; F15 -1.84 -0.16 1.98; F16 0.74 -1.69 2.00; Al(s) 1.01 -2.08 0.18; Al(s) 0.57 0.94 0.06; Al(s) -2.31 -0.10 0.17"}, "run_times": ["a search for a fragment's poses with the learned potential PET-MAD (106 atoms): 785 s on 16 vCPUs (AMD EPYC).", "relaxations with a learned potential, and not DFT (106 atoms): 29 s on one shared H100.", "rev-vdW-DF2 relaxation of a slab, 6 runs (90 to 106 atoms): 31 to 646 s each on 16 vCPUs (AMD EPYC, Intel Xeon).", "rev-vdW-DF2 single point on a slab, with a search for lower electronic states, 4 runs (90 to 106 atoms): 22 to 587 s each on 16 vCPUs (AMD EPYC, Intel Xeon).", "r²SCAN+rVV10 single point on a slab, with a search for lower electronic states, 2 runs (90 to 106 atoms): 154 to 209 s each on 16 vCPUs (AMD EPYC, Intel Xeon).", "optB88-vdW single point on a slab, with a search for lower electronic states, 2 runs (90 to 106 atoms): 82 to 123 s each on 16 vCPUs (AMD EPYC, Intel Xeon).", "RPBE single point on a slab, with a search for lower electronic states, 2 runs (90 to 106 atoms): 46 to 205 s each on 16 vCPUs (AMD EPYC, Intel Xeon).", "rev-vdW-DF2 force constants of an adsorbate by finite differences in the DFT code, 3 runs (106 atoms): 601 to 1,211 s each on 16 vCPUs (AMD EPYC, Intel Xeon)."]}